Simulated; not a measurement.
{"formula": "BaPd2Sb2", "space_group": "P2_1/m", "property": "plasma frequency and Fermi velocity", "method": {"name": "r²SCAN+rVV10", "program": "The DFT code and BoltzTraP2 26.3.1", "known_error": "In our tests on 28 metals, its plasma frequencies missed the measured ones by 13% in the median and were mostly too high, most of all in the magnets Fe and FeSn, at 1.7 and 2.6 times the measured."}, "notes": ["The sums over the Fermi surface are at 300 K, without spin–orbit coupling. The plasma frequency is Drude's, unscreened. All electrons are taken to have one mean free path λ, which isn't calculated. Correlations that make electrons heavier are left out."], "caution": "Some of these results are doubtful; see the notes after them.", "values": {"plasma_frequency_eV": 3.89, "rms_fermi_velocity_1e5_m_per_s": 5.28, "resistivity_times_mean_free_path_1e-16_ohm_m2": 19.0, "lowest_plasma_frequency_eV": 1.85, "highest_plasma_frequency_eV": 4.6, "resistivity_times_mean_free_path_along_best_axis_1e-16_ohm_m2": 14.0, "resistivity_times_mean_free_path_along_worst_axis_1e-16_ohm_m2": 64.8}, "structure": {"cell": {"a": 4.761, "b": 4.737, "c": 10.713, "beta": 90.79}, "sites": [["Ba", "2e", 0.246, 0.25, 0.2446], ["Pd", "2e", 0.249, 0.25, 0.6234], ["Pd", "2e", 0.781, 0.25, 0.0003], ["Sb", "2e", 0.2683, 0.25, 0.8773], ["Sb", "2e", 0.7471, 0.25, 0.4998]], "relaxed_in": "r²SCAN+rVV10", "starting_structure": "a calculated one from the Alexandria database"}, "ground_state": {"method": "r²SCAN+rVV10", "program": "dft", "energy_above_hull_meV_per_atom": 0, "magnetic_order": "none"}, "notes_on_the_results": {"notes": ["The plasma frequency is 4.60 eV along b, 4.55 along a and 1.85 along c, with a root mean square of 3.89. On their own k-mesh, these sums have 0.50 states per eV and atom at the Fermi level.", "The resistivity times λ is 14.0 × 10⁻¹⁶ Ω m² along b, 14.1 normal to the bc plane and 64.8 along c, with a harmonic mean of 19.0.", "A check of the slopes at some points suggests that the interpolation makes the plasma frequency about 5% too low."]}, "run_times": {"this_property": ["r²SCAN+rVV10 single point with band energies, 25 runs (10 atoms, 196 k-points): from 15 s (bands at 88 k-points) to 86 s (bands at 1,207 k-points) on 16 vCPUs (Intel Xeon), summing to 18 min.", "BoltzTraP2, band interpolation and Boltzmann transport, 4 runs (10 atoms, 5 bands): from 4 s (88 irreducible k-points) to 27 s (1,700 irreducible k-points) on 4 vCPUs (AMD EPYC), summing to 44 s.", "BoltzTraP2, band interpolation and Boltzmann transport, 2 runs (10 atoms, 5 bands): 63 s (4,887 irreducible k-points) and 8.9 min (13,280 irreducible k-points) on 32 vCPUs (AMD EPYC).", "Together these used 10 vCPU-hours."]}}